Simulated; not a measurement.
{"reaction": "AsH2Et → AsH3 + C2H4", "what": "β-Hydride elimination from Et in ethylarsine, in the gas", "ligands": {"Et": "ethyl"}, "about": "Each species is calculated as one uncharged molecule in vacuum, in its lowest form found, whatever its form in a real solid, liquid or vapour. Molecules are chosen to fill series, and some have never been made.", "series": ["β-Hydride elimination from Et in MH2Et, in the gas", "β-Hydride elimination from X in AsH2X, in the gas"], "method": {"program": "The DFT code, in Gaussian basis sets, with all electrons and scalar relativity (X2C).", "structures": "Shapes, conformers and spins were searched with the learned potential OrbMol-v2. The lowest few of each spin were then relaxed in PBE0-D3(BJ), which also gave the harmonic vibrations. That used x2c-TZVPPall on C and H, and the energies' basis on other atoms.", "energies": "Single points on those structures, each with a search for lower electronic states, in x2c-TZVPPall (quadruple zeta from K on) with added diffuse functions, and with no counterpoise correction. Open shells are unrestricted, and so is a singlet where that lowers it. Each species has the spin that is lowest in ωB97M-V, which is the main method. ωB97M(2) is a double hybrid.", "CCSD(T)": "On restricted Hartree–Fock orbitals, in x2c-TZVPPall, plus MP2's change on going to x2c-QZVPPall with added diffuse functions. Hf to Hg instead have cc-pwCVTZ-PP and cc-pwCVQZ-PP, with core potentials. The valence is correlated, with any shells just under it, and the rest is frozen. It isn't extrapolated to a complete basis.", "thermal_terms": "An ideal gas at 1 bar, of rigid rotors with PBE0-D3(BJ)'s unscaled harmonic vibrations. The entropy of modes under about 100 cm⁻¹ is damped by Grimme's formula. Only one conformer counts, so entropies and free energies of floppy molecules are rough. All the methods share these terms, and the spin–orbit shift.", "charges_and_bond_orders": "Intrinsic charges and spin populations come from the DFT code's own form of intrinsic atomic orbitals, and bond orders are Wiberg–Mayer indices in similar orbitals.", "spin_orbit_coupling": "Only degenerate radicals' first-order lowering is counted, from their PBE0 orbitals, or for a free atom from the DFT code's built-in PBE atom."}, "check_against_measurements": "This kind of step is unchecked, as the check had no such case. On 16 measured enthalpies of reductive elimination (of H2, CH4, SiH4 or a halogen, mostly from groups 13 and 14), ωB97M-V is off by a mean of 11 kJ/mol (3.7%), and passes the marks that were set beforehand.", "check_of_the_search": "Of 139 random reactions that were searched again, with 2.5 times the effort and other random starts, 0 of 263 species and 2 of 32 saddles came out over 4 kJ/mol lower. The largest fall in a barrier was 41 kJ/mol (13%). The reaction enthalpies moved by a mean of 0.1 kJ/mol (0.04%). That leaves out 1 whose repeat hadn't ended.", "products_less_reactants": {"enthalpy_at_298_K_kJ_per_mol": {"ωB97M-V": 97.7, "PBE0-D3(BJ)": 112.1, "r²SCAN-D4": 102.8, "ωB97M(2)": 100.8, "CCSD(T)": 95.4}, "agreement": "The 5 values agree on its sign. They span 17 kJ/mol, or 17% of ωB97M-V's.", "its_parts_kJ_per_mol": {"ωB97M-V electronic energy": 114.7, "spin–orbit shift": 0.0, "PBE0-D3(BJ) zero-point energy": -21.7, "heating to 298 K": 4.8}, "PBE0-D3(BJ)_entropy_at_298_K_J_per_mol_K": 139, "ωB97M-V_Gibbs_energy_at_1_bar_kJ_per_mol": {"298 K": 56, "500 K": 28, "700 K": 0}, "D3(BJ)_dispersion's_part_of_PBE0's_value_kJ_per_mol": 7.7}, "barrier": {"path": "One step, in the reactant's spin, in which a hydrogen moves from the ligand's β carbon to the centre, through a four-membered ring. No other mechanism was searched, and one may be faster.", "search": "It's the lowest found in 24 tries with the learned potential OrbMol-v2, refined in PBE0-D3(BJ). It was followed downhill to both sides in PBE0-D3(BJ) too.", "check_against_measurements": "This reaction counts as unchecked, as the check had too few cases like it. A check on 9 measured activation energies (of β-hydride elimination from alkyls of B, Al and Ga, and of the decay of SiH4, Si2H6 and GeH4) missed its marks, as only 5 gave a saddle in PBE0. With ωB97M-V added for such saddles, 9 of the same cases give one, and ωB97M-V is off by a mean of 10 kJ/mol (6.3%), and most on Si2H6, whose saddle lies under its products. Its changes between like molecules are 83% off, and too few are clear for a verdict.", "from_the_separate_reactants_to_the_saddle_without_tunnelling": {"enthalpy_at_298_K_kJ_per_mol": {"ωB97M-V": 275.9, "PBE0-D3(BJ)": 256.4, "r²SCAN-D4": 241.3, "ωB97M(2)": 277.3, "CCSD(T)": 260.9}, "agreement": "The 5 values agree on its sign. They span 36 kJ/mol, or 13% of ωB97M-V's.", "its_parts_kJ_per_mol": {"ωB97M-V electronic energy": 295.2, "spin–orbit shift": 0.0, "PBE0-D3(BJ) zero-point energy": -19.0, "heating to 298 K": -0.3}, "PBE0-D3(BJ)_entropy_at_298_K_J_per_mol_K": 3, "ωB97M-V_Gibbs_energy_at_1_bar_kJ_per_mol": {"298 K": 275, "500 K": 274, "700 K": 273}, "D3(BJ)_dispersion's_part_of_PBE0's_value_kJ_per_mol": -0.2}, "saddle_in_PBE0-D3(BJ)": {"imaginary_wavenumber_cm⁻¹": 1111, "breaking": [{"bond": "C–H", "length_Å": 1.353, "order": 0.47}, {"bond": "As–C", "length_Å": 2.687, "order": 0.57}], "forming": [{"bond": "As–H", "length_Å": 1.798, "order": 0.51}], "moving_hydrogen's_intrinsic_charge_e": 0.12, "centre's_intrinsic_charge_e": 0.02, "atoms_Å": "As 0.000 0.000 0.000; H 0.598 -0.781 1.212; H -1.382 -0.524 0.331; C -1.453 0.403 -2.311; C -1.647 1.512 -1.491; H -0.584 -0.399 -1.653; H -2.276 -0.298 -2.424; H -0.843 0.535 -3.201; H -1.029 2.394 -1.582; H -2.491 1.577 -0.818"}}, "rates": {"method": "Transition-state theory for this one path, with no tunnelling or recrossing. It's capped where the step or its reverse would outrun the collisions of hard spheres 5 Å across. It's the forward rate alone, in the high-pressure limit, so a small molecule at a reactor's pressure can be far slower, and a surface far faster. The rates aren't checked against measurements, and an error of 10 kJ/mol changes one 8-fold at 300 °C. The methods share their entropies, whose error can be tenfold too, and isn't in the spread.", "200 °C": {"log10_of_the_rate_per_s": {"ωB97M-V": -17.3, "PBE0-D3(BJ)": -15.1, "r²SCAN-D4": -13.4, "ωB97M(2)": -17.4, "CCSD(T)": -15.6}, "spread_across_methods_in_powers_of_ten": 4.0, "in_ωB97M-V": {"set_by": "the saddle", "ΔH_kJ_per_mol": 276, "log10_of_the_prefactor_of_exp(−ΔH/RT)_per_s": 13.2}}, "300 °C": {"log10_of_the_rate_per_s": {"ωB97M-V": -11.9, "PBE0-D3(BJ)": -10.1, "r²SCAN-D4": -8.7, "ωB97M(2)": -12.0, "CCSD(T)": -10.5}, "spread_across_methods_in_powers_of_ten": 3.3, "in_ωB97M-V": {"set_by": "the saddle", "ΔH_kJ_per_mol": 277, "log10_of_the_prefactor_of_exp(−ΔH/RT)_per_s": 13.3}}, "400 °C": {"log10_of_the_rate_per_s": {"ωB97M-V": -8.0, "PBE0-D3(BJ)": -6.5, "r²SCAN-D4": -5.3, "ωB97M(2)": -8.1, "CCSD(T)": -6.9}, "spread_across_methods_in_powers_of_ten": 2.8, "in_ωB97M-V": {"set_by": "the saddle", "ΔH_kJ_per_mol": 277, "log10_of_the_prefactor_of_exp(−ΔH/RT)_per_s": 13.4}}}, "species": [{"species": "AsH2Et", "name": "ethylarsine", "formula": "C2H7As", "spin": "singlet", "starts_relaxed": {"by the learned potential": 24, "by DFT, until clearly higher": 2}, "in_PBE0-D3(BJ)": {"bonds_to_the_centre": [{"ligand": "H", "count": 2, "distances_Å": {"As–H": 1.522}, "bond_order": 0.98, "relaxed_force_constant_N_per_m": 277, "ligand's_intrinsic_charge_e": -0.03}, {"ligand": "Et", "count": 1, "distances_Å": {"As–C": 1.975}, "bond_order": 0.99, "relaxed_force_constant_N_per_m": 232, "ligand's_intrinsic_charge_e": -0.13}], "angles_degrees": {"C–As–H": [95], "H–As–H": [92]}, "centre's_charge_e": {"intrinsic": 0.2, "Bader": 0.81}, "dipole_moment_D": 1.07, "highest_filled_level_eV": -7.18, "orbital_gap_eV": 6.88, "zero_point_energy_kJ_per_mol": 213.2, "entropy_at_298_K_J_per_mol_K": 302, "strongest_harmonic_infrared_bands_[cm⁻¹,km/mol]": [[2173, 99], [2185, 118], [3038, 35], [3107, 27], [3130, 24]], "atoms_Å": "As 0.000 0.000 0.000; H 0.257 -1.500 0.031; H -1.254 -0.189 -0.842; C -2.005 -1.012 1.938; C -0.950 0.056 1.730; H -1.571 -2.011 1.877; H -2.786 -0.947 1.178; H -2.483 -0.913 2.917; H -1.380 1.058 1.797; H -0.172 -0.001 2.495"}}, {"species": "AsH3", "name": "arsine", "formula": "H3As", "spin": "singlet", "starts_relaxed": {"by the learned potential": 16, "by DFT, until clearly higher": 3}, "in_PBE0-D3(BJ)": {"bonds_to_the_centre": [{"ligand": "H", "count": 3, "distances_Å": {"As–H": 1.518}, "bond_order": 1.0, "relaxed_force_constant_N_per_m": 284, "ligand's_intrinsic_charge_e": -0.01}], "angles_degrees": {"H–As–H": [92]}, "centre's_charge_e": {"intrinsic": 0.03, "Bader": 0.8}, "dipole_moment_D": 0.23, "highest_filled_level_eV": -7.91, "orbital_gap_eV": 7.56, "zero_point_energy_kJ_per_mol": 57.3, "entropy_at_298_K_J_per_mol_K": 223, "strongest_harmonic_infrared_bands_[cm⁻¹,km/mol]": [[924, 24], [1016, 21], [2198, 75], [2213, 201]], "atoms_Å": "As 0.000 0.000 0.000; H -1.062 0.108 -1.080; H -0.704 1.030 0.864; H 0.853 1.067 -0.663"}}, {"species": "C2H4", "name": "ethylene", "formula": "C2H4", "smiles": "C=C", "spin": "singlet"}], "run_times": ["search over shapes, conformers and spins, with the learned potential OrbMol-v2, 3 runs (4 to 10 atoms): 14 to 87 s each on 4 vCPUs (AMD EPYC).", "PBE0-D3(BJ) relaxations and vibrations, in the DFT code, 3 runs (4 to 10 atoms): 10 to 38 s each on 4 vCPUs (AMD EPYC).", "single points in four functionals, with PBE0's charges and bond orders, in the DFT code, 4 runs (4 to 10 atoms): 10 to 57 s each on 4 vCPUs (AMD EPYC).", "CCSD(T) in a triple-zeta basis, and MP2 in a quadruple-zeta one, in the DFT code, 2 runs (10 atoms): 16 to 22 s each on 8 vCPUs (AMD EPYC).", "CCSD(T) in a triple-zeta basis, and MP2 in a quadruple-zeta one, in the DFT code, 2 runs (4 to 6 atoms): 5 s each on 4 vCPUs (AMD EPYC).", "search for the saddle point, with the learned potential OrbMol-v2 (10 atoms): 115 s on 4 vCPUs (AMD EPYC).", "PBE0-D3(BJ) saddle search and vibrations, in the DFT code (10 atoms): 114 s on 4 vCPUs (AMD EPYC)."]}